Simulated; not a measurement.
{"formula": "Pb2Rh2O7", "space_group": "Fd-3m", "property": "Bader charges", "method": {"name": "r²SCAN, with Bader's analysis of the density", "program": "our DFT code", "known_error": "In our tests on over 100 crystals, our DFT code's and VASP's mean charges of an element differed by 0.01 e in the median, and by about 0.3 e at most, in perchlorates, where our DFT code's match a calculation with all the electrons."}, "notes": ["Sites are numbered by element in the order of the structure's list, and are given only where an element's atoms differ by 0.05 e or more.", "A Bader charge is not an oxidation state: in a salt it's usually smaller, and in an alloy it also counts how the atoms share the space.", "Our own script averages the atoms' charges, and gives any maximum of the density on a bond between two like atoms of a non-metal or metalloid to those atoms.", "The values leave out spin–orbit coupling."], "caution": "The crystal's structure or ground state is in some doubt; see the notes after the results.", "structure": {"origin_choice": 2, "cell": {"a": 10.164}, "sites": [["Pb", "16c", 0, 0, 0], ["Rh", "16d", 0.5, 0.5, 0.5], ["O", "8a", 0.125, 0.125, 0.125], ["O", "48f", 0.4169, 0.125, 0.125]], "relaxed_in": "r²SCAN", "starting_structure": "a calculated one from the Alexandria database"}, "values": {"mean_charges_e": {"Pb": 1.85, "Rh": 1.6, "O": -0.98}, "charges_of_unlike_sites_e": {"O1": -1.13, "O2": -0.96}, "mean_basin_volumes_Å3": {"Pb": 15.4, "Rh": 11.3, "O": 11.1}}, "ground_state": {"method": "r²SCAN", "program": "our DFT code", "energy_above_hull_meV_per_atom": 0, "magnetic_order": "none"}, "notes_on_the_results": {"notes": ["The remaining notes are on the crystal's structure and ground state.", "In our tests on compounds of Rh, Ir, Pd, Pt or Au with oxygen or a halogen, so narrow a gap in r²SCAN was typically 45 to 65% narrower than HSE06's, which may itself be too wide."]}, "run_times": {"this_property": ["Our DFT code, r²SCAN single point with Bader charges (22 atoms, 6×6×6 k-mesh): 21 s on 4 vCPUs (Intel Xeon)."]}}